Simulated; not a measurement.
{"formula": "Ca2Pd2Ag", "space_group": "C2/c", "property": "electric field gradients and quadrupole couplings", "method": {"name": "r²SCAN", "program": "our DFT code", "known_error": "In our tests on 74 crystals, 83 quadrupole couplings of various elements lay typically 10% from the measured ones, and within 25% four times in five, though small ones can be far off."}, "notes": ["The gradients are for atoms at rest. Vzz is the tensor's principal value of largest size. A coupling is the size of eQVzz/h, for the isotope's tabulated quadrupole moment Q (Stone, IAEA, INDC(NDS)-0833, 2021).", "The gradient at Pd is what is left of large parts that cancel. In our repeats of gradients over 0.3 × 10²¹ V/m² that passed our other checks, our DFT code's and VASP's sizes differed by over a quarter at 3 of 36 sites of Pd and 12 of 55 of Pt."], "caution": "Some of these results are doubtful; see the notes after them.", "structure": {"cell": {"a": 9.907, "b": 5.558, "c": 8.182, "beta": 105.95}, "sites": [["Ca", "8f", 0.1503, 0.1473, 0.1507], ["Pd", "8f", 0.1313, 0.365, 0.5001], ["Ag", "4e", 0, 0.6808, 0.25]], "relaxed_in": "r²SCAN", "starting_structure": "a calculated one from the Alexandria database"}, "values": {"sites": {"Ca": {"Vzz_1e21_V_per_m2": 1.87, "asymmetry": 0.35, "Vzz_axis": "at 56° to its shortest bond (to Pd)", "isotope": "43Ca", "quadrupole_coupling_size_MHz": 1.85, "highest_NQR_line_MHz": 0.391}, "Pd": {"Vzz_1e21_V_per_m2": 11.7, "asymmetry": 0.82, "isotope": "105Pd", "quadrupole_coupling_size_MHz": 186, "highest_NQR_line_MHz": 50.8}, "Ag": {"Vzz_1e21_V_per_m2": -8.57, "asymmetry": 0.18}}}, "ground_state": {"method": "r²SCAN", "program": "our DFT code", "energy_above_hull_meV_per_atom": 13, "magnetic_order": "none"}, "notes_on_the_results": {"notes": ["At Pd and Ag, a coarser mesh of k-points may change the gradient by up to a quarter, or by 0.04 × 10²¹ V/m² where it is small.", "Where the asymmetry is near 1, Vzz's sign and axis say little.", "The remaining notes are on the crystal's structure and ground state.", "The crystal lies 13 meV per atom above another structure of this formula, one from the Materials Project in space group Immm."]}, "run_times": {"this_property": ["Our DFT code, r²SCAN single point with electric field gradients, 2 runs (10 atoms): 20 s (1,008 k-points) and 40 s (1,920 k-points) on 16 vCPUs (AMD EPYC)."]}}